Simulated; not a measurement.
{"formula": "Ti5PtSb2", "space_group": "I4/mcm", "property": "magnetic moments under pressure", "method": {"name": "r²SCAN, from cells of slightly less and more volume with the shape and atoms relaxed, at 0 K", "program": "dft", "known_error": "In our tests of r²SCAN on three strongly magnetic metals, the net moment's fall with pressure was within 12% of the measured one in two of them, but three times too small in YFe₂, and in 29 crystals whose d ln m/d ln V was 1 or more, another meta-GGA found no magnetic order in half, and typically differed by a factor of two in the rest."}, "notes": ["The values leave out spin–orbit coupling."], "caution": "The crystal's structure or ground state is in some doubt; see the notes after the results.", "structure": {"cell": {"a": 10.44, "c": 5.261}, "sites": [["Ti", "4b", 0, 0.5, 0.25], ["Ti", "16k", 0.075, 0.2161, 0], ["Pt", "4a", 0, 0, 0.25], ["Sb", "8h", 0.1625, 0.6625, 0]], "relaxed_in": "r²SCAN", "starting_structure": "a calculated one, made by putting other elements into a structure from the Materials Project or the Crystallography Open Database and relaxing it with the learned potential PET-OMat"}, "values": {"log_moment_slope_with_log_volume": 3.36, "hydrostatic_bulk_modulus_GPa": 133}, "ground_state": {"method": "r²SCAN", "program": "dft", "energy_above_hull_meV_per_atom": 9, "magnetic_order": "ferromagnetic", "kind_of_order_is_decided_in_this_method": false}, "notes_on_the_results": {"notes": ["With 2% less and more volume (steps of 0.02 in ln V), and the shape and atoms relaxed, in the same magnetic order, the pressure changes by +2.78 and −2.53 GPa, which is a bulk modulus of 133 GPa. Each 1% of volume changes a by 0.32% and c by 0.36%.", "The integral of the spin density's size, which is 0.28 μB per atom, changes by −6.33% when squeezed and by +7.12% when stretched, so d ln m/d ln V is 3.36. The net moment changes by −0.086 and +0.091 μB per formula unit.", "The remaining notes are on the crystal's structure and ground state.", "The magnetic order is undecided, since the lowest states are too close to rank with confidence. DFT often gives a metal weak moments that the real one lacks, so this one's may not be real."]}, "run_times": {"this_property": ["r²SCAN relaxation in a fixed cell, 5 runs (16 atoms, 320 k-points, spin-polarised): from 20 s (1 step) to 87 s (3 steps) on 16 vCPUs, summing to 4.4 min."]}}